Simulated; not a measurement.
{"formula": "Sc3RhPt3", "space_group": "R-3", "property": "optical response and colour of a metal", "method": {"name": "r²SCAN", "program": "dft", "known_error": "In our tests on 21 metals, its reflectance near 633 nm missed the measured one by 4 percentage points in the median, but by 19 to 28 in copper, TiN and AuAl₂, and in an earlier test by 38 in VN."}, "notes": ["The spectrum is that of independent particles, without local fields or spin–orbit coupling. The free electrons' damping isn't calculated, but taken as 0.1 eV. The transitions between bands are smeared by 0.1 eV, and their lifetimes, which would smooth peaks and dips, are left out.", "A reflectance is a flat surface's at normal incidence, and the colour is that of its mirror reflection in daylight. They and ε are means over polarisations. The film is free-standing and has that mean ε, and the sunlight is AM1.5G. The sphere is far smaller than the wavelength, and a value for a range is a mean over photon energy.", "The lowest plasmon is taken as the first energy at which ε₁ rises through zero with an ε₂ under 2, or under 5 if that zero is sharp. The strongest peak of energy loss can lie far higher. Over 8 eV ε₁ often grazes zero, so the plasmon can be many eV wide, and another zero could have counted. Its energy hasn't been tested against measurement."], "values": {"unscreened_plasma_energy_of_free_electrons_eV": 3.35, "least_unscreened_plasma_energy_over_polarisations_eV": 2.89, "polarisation_of_plasmon_and_onset": "across c", "lowest_plasmon_eV": 12.16, "interband_onset_eV": null, "reflectance_percent": {"450 nm": 44, "550 nm": 50, "633 nm": 55, "650 nm": 56}, "permittivity_at_633_nm": {"ε1": -3.2, "ε2": 16}, "interband_ε2": {"0.5 eV": 90, "0.75 eV": 61, "1 eV": 48, "1.25 eV": 33, "1.5 eV": 24, "2 eV": 16, "3 eV": 13, "5 eV": 12}, "plasmonic_quality_−ε1/ε2_at_633_nm": 0.19, "colour_CIELAB": {"L*": 76, "a*": 2, "b*": 6, "C*": 6}, "sunlight_absorbed_by_an_opaque_piece_percent": 41, "daylight_through_a_10_nm_film_percent": 29, "width_of_hyperbolic_range_eV": 0.0, "absorption_of_a_small_sphere_in_water_um2_per_um3": {"400 to 700 nm": 17, "700 to 1350 nm": 5.0}, "mean_interband_ε2_from_800_to_2500_nm": 48}, "structure": {"cell": {"a": 12.232, "c": 5.555}, "sites": [["Sc", "18f", 0.0389, 0.2116, 0.2308], ["Rh", "3a", 0, 0, 0], ["Rh", "3b", 0, 0, 0.5], ["Pt", "18f", 0.0444, 0.2566, 0.7164]], "relaxed_in": "r²SCAN", "starting_structure": "a calculated one, made by putting other elements into a structure from the Materials Project or the Crystallography Open Database and relaxing it with the learned potential PET-OMat"}, "ground_state": {"method": "r²SCAN", "program": "dft", "energy_above_hull_meV_per_atom": 16, "magnetic_order": "none"}, "notes_on_the_results": {"notes": ["The free electrons' plasma energy is 3.35 eV (3.6 across c and 2.9 along c). The plasmon is given for light polarised across c, where the crystal conducts best. That polarisation's ε₁ first rises through zero at 2.46 eV, but with an ε₂ of 14 that is too damped to count as a plasmon. The lowest zero that is sharp, or has little loss, is the plasmon at 12.16 eV.", "For light polarised across c, the ε₂ of the transitions between bands is already over 1 at 0.3 eV, the lowest energy that is looked at, so no onset is given. A clear window, in which it stays under 1 just above the plasmon, is looked for only where the plasmon lies under 5 eV.", "The absorption of a small sphere of it in water has no strong, clear peak between 0.5 and 5 eV, but rises to 44 μm² per μm³ by 5 eV. The sphere's plasmon needs ε₁ near −3.5 and a small ε₂.", "From 2.34 eV to 2.45 eV, ε₁ is negative for one polarisation and positive for another. But to count as hyperbolic it has to be larger in size than ε₂ in both, and no such range is 0.05 eV wide. Within that stretch it comes nearest at 2.36 eV, where ε is −0.24 + 15i across c and 0.30 + 13i along c."]}, "run_times": {"this_property": ["r²SCAN single point with independent-particle optics (14 atoms, 288 k-points, 247 bands, k·p interpolation between the k-points): 79 s on 16 vCPUs (AMD EPYC)."]}}